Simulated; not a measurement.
{"formula": "Eu(BH4)2", "space_group": "Pbcn", "property": "surface energy and band edges", "of": {"face": "(0 1 0)", "termination": "2 H, with Eu at 0.38 Å beneath it as cut"}, "method": {"name": "r²SCAN on a slab, with HSE06 for the band edges that are marked so", "program": "our DFT code", "known_error": "Magnets with a gap are untested, and on ten faces of other crystals ionisation energies were on average 0.8 eV too low in r²SCAN and 0.4 eV off in HSE06, and up to 1.7 and 1.1 too low."}, "notes": ["The slab was started in the crystal's magnetic order, and no other was tried at the face.", "The moments are sizes, for each element's outermost atoms, however deep those lie. Each is within a sphere whose radius is about 0.4 of its atom's shortest bond, so a change in that bond at the face changes the value by that alone.", "The cut breaks 16.3 Eu–H (2.46 to 2.74 Å) bonds per nm², for the two new faces together.", "The slab's atoms weren't shaken in DFT, so any distortion that orders the orbitals at the face may have been missed. In our tests with a U on six faces whose ions have a choice of orbitals, shaking lowered two surface energies, by 12 and 23%.", "The slab is bare and stoichiometric. A learned potential (PET-OMat) chose its cut and starting positions, from which r²SCAN relaxed it, with its middle held. A reconstruction may have been missed.", "The remaining notes are on the crystal's structure and ground state.", "r²SCAN can make the volume of a compound of divalent Eu 5% too small.", "r²SCAN puts europium's filled 4f states too high, so the real gap may be much wider than r²SCAN's.", "r²SCAN can choose the wrong magnetic order, or give one to a crystal that really has none."], "caution": "The crystal's structure or ground state is in some doubt; see the notes after the results.", "structure": {"cell": {"a": 6.654, "b": 8.569, "c": 7.368}, "sites": [["Eu", "4c", 0, 0.1362, 0.25], ["B", "8d", 0.2546, 0.4009, 0.0938], ["H", "8d", 0.1662, 0.319, 0.985], ["H", "8d", 0.2843, -0.0372, 0.5622], ["H", "8d", 0.2094, 0.3734, 0.2509], ["H", "8d", 0.0637, 0.1228, 0.5838]], "relaxed_in": "r²SCAN", "starting_structure": "a calculated one from the Materials Project", "slab": {"atoms": 132, "thickness_A": 25.7, "surface_cell": {"a": 6.65, "b": 7.37, "gamma": 90.0}}}, "values": {"surface_energy_J_per_m2": 0.24, "ionisation_energy_eV": 3.36, "electron_affinity_eV": 1.84, "ionisation_energy_hse06_eV": 5.09, "electron_affinity_hse06_eV": 1.47, "gap_at_face_eV": 1.51, "tensile_surface_stress_averaged_over_directions_N_per_m": -0.3, "outer_atoms_move_out_from_slab_middle_A": {"H": 0.27}, "moment_within_spheres_of_topmost_atoms_μB": {"Eu": 6.75}, "their_moment_within_spheres_in_the_crystal_μB": {"Eu": 6.75}}, "ground_state": {"method": "r²SCAN", "program": "our DFT code", "energy_above_hull_meV_per_atom": 6, "magnetic_order": "ferromagnetic"}, "notes_on_the_results": {"notes": ["The band edges in HSE06 rest on its gap for the crystal, of 3.62 eV. With divalent europium this gap depends on the code: VASP's is usually about 0.3 eV narrower than our DFT code's.", "The remaining notes are on the crystal's structure and ground state.", "The crystal lies 6 meV per atom above another structure of this formula, one built by analogy with a form of CaB₂H₈, in space group C2/c."]}, "run_times": {"this_property": ["The learned potential PET-OMat, first guess at the structure, which DFT may not use (44 atoms): 14 s on 4 vCPUs (AMD EPYC).", "The learned potential PET-OMat, screening and relaxations of candidate slabs, 4 runs: from 3.1 min (at most 96 atoms, 1 face) to 19 min (at most 200 atoms, 7 faces) on 16 vCPUs, summing to 36 min.", "Our DFT code, r²SCAN relaxation in a fixed cell, 5 runs (spin-polarised, cell with vacuum): from 46 s (88 atoms, 9 k-points, 5 steps) to 96 s (132 atoms, 6 k-points, 7 steps) on 16 vCPUs (AMD EPYC), summing to 6.2 min.", "Our DFT code, r²SCAN single point, 10 runs (spin-polarised): from 9 s (44 atoms, 36 k-points) to 52 s (132 atoms, 12 k-points, cell with vacuum) on 16 vCPUs (AMD EPYC), summing to 4.8 min.", "Our DFT code, r²SCAN single point with band energies, 3 runs (spin-polarised): from 9 s (44 atoms, 24 k-points, bands at 1 k-point) to 1.8 min (132 atoms, 12 k-points, bands at 16 k-points, cell with vacuum) on 16 vCPUs (AMD EPYC), summing to 3.7 min.", "Our DFT code, HSE06 single point with band energies (44 atoms, 24 k-points, bands at 1 k-point, spin-polarised): 53 s on 16 vCPUs (AMD EPYC).", "Our DFT code, HSE06 single point, 2 runs (88 atoms, 4 k-points, spin-polarised, cell with vacuum): 78 s to 2.1 min each on 16 vCPUs (AMD EPYC).", "Together these used 15 vCPU-hours.", "These runs were for 3 cuts of its faces together."]}}